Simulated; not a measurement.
{"formula": "LiPuF6", "space_group": "R-3", "property": "Bader charges", "method": {"name": "r²SCAN+U (U = 1 eV on Pu), with Bader's analysis of the density", "program": "our DFT code", "known_error": "In our tests on over 100 crystals, our DFT code's and VASP's mean charges of an element differed by 0.01 e in the median, and by about 0.3 e at most, in perchlorates, where our DFT code's match a calculation with all the electrons."}, "notes": ["A Bader charge is not an oxidation state: in a salt it's usually smaller, and in an alloy it also counts how the atoms share the space.", "Our own script averages the atoms' charges, and gives any maximum of the density on a bond between two like atoms of a non-metal or metalloid to those atoms.", "The values leave out spin–orbit coupling.", "The remaining notes are on the crystal's structure and ground state.", "r²SCAN+U can choose the wrong magnetic order, or give one to a crystal that really has none."], "caution": "The crystal's structure or ground state is in some doubt; see the notes after the results.", "values": {"mean_charges_e": {"Li": 0.93, "Pu": 3.0, "F": -0.65}, "mean_basin_volumes_Å3": {"Li": 2.9, "Pu": 14.6, "F": 15.4}}, "structure": {"cell": {"a": 5.173, "c": 14.263}, "sites": [["Li", "3a", 0, 0, 0], ["Pu", "3b", 0, 0, 0.5], ["F", "18f", 0.0073, 0.3663, 0.7494]], "relaxed_in": "r²SCAN+U (U = 1 eV on Pu)", "starting_structure": "a calculated one from the Alexandria database"}, "ground_state": {"method": "r²SCAN+U", "program": "our DFT code", "energy_above_hull_meV_per_atom": 0, "magnetic_order": "ferromagnetic", "kind_of_order_is_decided_in_this_method": false}, "notes_on_the_results": {"notes": ["The remaining notes are on the crystal's structure and ground state.", "The ground state's moments on plutonium are the spins alone, without the orbital moments that spin–orbit coupling brings. The real moments on plutonium, and their order, may be quite different, or they may vanish.", "The magnetic order is undecided, since the lowest states are too close to rank with confidence."]}, "run_times": {"this_property": ["Our DFT code, r²SCAN+U single point with Bader charges (8 atoms, 8×8×8 k-mesh, spin-polarised): 19 s on 16 vCPUs (Intel Xeon)."]}}